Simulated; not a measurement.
{"series": "N2* → 2 N* on tetragonal MoSi₂(112)", "what_changes": "the layer that covers the face", "about": "These values are gathered from the members' own records, and the series may have further members that aren't given here. A pair of members is compared in the methods that have both. The methods disagree on it if two put it in opposite orders, each by more than any stated margin, and it's otherwise too close to tell if one is within that margin. Signs are counted likewise. A percentage is null where the mean size is within the margin. Agreement between methods doesn't show that they're right.", "quantities": [{"quantity": "the top above the free molecule, in eV", "methods_and_checks": ["Plane-wave PAW DFT. rev-vdW-DF2 made the structures and vibrations, from starts that learned potentials proposed, and r²SCAN+rVV10, optB88-vdW and RPBE are single points on those structures. optB88-vdW is close kin to rev-vdW-DF2, so their agreement shows little. RPBE has no dispersion, so it binds large fragments too weakly, to the slab and to each other. A star marks what is adsorbed. Energies are electronic, with no zero-point energy unless they say so. PET-MAD ran with D3 dispersion. A covered cell keeps its whole layer, and no barrier to getting through that is counted. Against 15 barriers of small molecules on Ru, Rh, Ir and NiAl, derived from measurements (three are those of functionals that match molecular beams, one of them RPBE), the mean absolute error was 0.41 eV (46% of the mean size) in rev-vdW-DF2, 0.50 (55%) in r²SCAN+rVV10, 0.35 (39%) in optB88-vdW and 0.16 (18%) in RPBE. On average rev-vdW-DF2 put the 7 from the gas 0.56 eV (77%) too low, the 5 splittings on the surface 0.29 eV (31%) too low and the 3 recombinations 0.28 eV (22%) too high. In rev-vdW-DF2, 29 differences between them of over 0.2 eV (0.87 on average) were 58% off, and 86% had the right sign. So rev-vdW-DF2 missed our pass mark (0.2 eV and 25%, with differences under 50% off and 85% right in sign). RPBE met it. Trends between faces are barely tested. No measured case had a halogen, a precursor or a large ligand, or was on Mo or a silicide. That check is of clean faces. Among spectators only two values were checked, water's binding among O on Ru and CO's barrier to burning among O on Rh (with 0.44 of a layer, against the measured 0.5), and the mean absolute error was 0.18 eV (20% of the mean size) in rev-vdW-DF2, 0.33 (37%) in r²SCAN+rVV10, 0.18 (21%) in optB88-vdW and 0.27 (30%) in RPBE. These are too few for a pass."], "members": [{"member": "none", "rev-vdW-DF2": 0.91, "r²SCAN+rVV10": 0.94, "optB88-vdW": 0.89, "RPBE": 1.69}, {"member": "N*, 12 in the cell, or 9.7 a nm²", "note": "Its own record lists doubts. ", "rev-vdW-DF2": 0.7, "r²SCAN+rVV10": 0.41, "optB88-vdW": 0.6, "RPBE": 1.79}, {"member": "Si*, 21 in the cell, or 16.9 a nm²", "note": "Its own record lists doubts. ", "rev-vdW-DF2": 0.44, "r²SCAN+rVV10": 0.42, "optB88-vdW": 0.36, "RPBE": 1.11}], "agreement": {"margin": 0.05, "all methods but RPBE": {"on_each_member's_sign": {"agree": 3, "disagree": 0}, "on_each_pair's_order": {"agree": 2, "disagree": 0, "too_close_to_tell": 1}}, "all methods": {"on_each_member's_sign": {"agree": 3, "disagree": 0}, "on_each_pair's_order": {"agree": 1, "disagree": 1, "too_close_to_tell": 1}}, "r²SCAN+rVV10 against rev-vdW-DF2": {"on_each_member's_sign": {"agree": 3, "disagree": 0}, "on_each_pair's_order": {"agree": 2, "disagree": 0, "too_close_to_tell": 1}, "mean_difference": -0.0933, "mean_absolute_difference_as_percent_of_the_mean_size": 16.6, "mean_absolute_difference_in_changes_between_members_as_percent_of_their_mean_size": 68.1}, "optB88-vdW against rev-vdW-DF2": {"on_each_member's_sign": {"agree": 3, "disagree": 0}, "on_each_pair's_order": {"agree": 3, "disagree": 0}, "mean_difference": -0.0667, "mean_absolute_difference_as_percent_of_the_mean_size": 9.8, "mean_absolute_difference_in_changes_between_members_as_percent_of_their_mean_size": 17.0}, "RPBE against rev-vdW-DF2": {"on_each_member's_sign": {"agree": 3, "disagree": 0}, "on_each_pair's_order": {"agree": 2, "disagree": 1}, "mean_difference": 0.847, "mean_absolute_difference_as_percent_of_the_mean_size": 123.9, "mean_absolute_difference_in_changes_between_members_as_percent_of_their_mean_size": 89.4}}}]}